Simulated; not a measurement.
{"title": "The binding of W–S pairs in Cu", "host": {"structure": "face-centred cubic", "space_group": "Fm-3m (225)", "sites_in_the_supercell": 108, "its_shortest_side_Å": 10.7}, "method": "Plane-wave PAW DFT in VASP 6.6.1, at 0 K and with no zero-point energy, in one periodic supercell of the ideal crystal. The learned potential PET-MAD proposed starts, and r²SCAN relaxed them. PBEsol and RPBE are single points on those structures, scaled to each one's own volume, and might themselves prefer others. All three share r²SCAN's corrections for a denser k-mesh and for elastic images. Relaxations were at a fixed lattice, at 420 eV on a 2×2×2 shifted mesh. The pairs' began shaken, and any symmetry that they nearly ended with was then made exact. The guests' values are from final single points at 500 eV, on a 4×4×4 shifted mesh, with Gaussian smearing of 0.2 eV extrapolated to none. The denser mesh is 6×6×6 shifted, with r²SCAN's density held, so VASP warns of its stress and forces, which aren't used. The potential relaxed 16 placings of the pair, and r²SCAN 4 of those: the nearest few, and the potential's lowest. So a lower form, or a bound one further apart, can have been missed. Sites are compared without the correction for images, with a replaced atom going to the bulk. Alone, W was relaxed with spin. No lone moment over 0.15 μB lasted, and the pairs ran without spin. A run with spin began with a few cycles of PBEsol+U, which aren't meant to converge, so that its moments started full. No value has a U.", "definitions": "A binding energy is the total energy of the two lone guests' cells, less that of the pair's cell and the perfect one, so it's positive where they attract. It's corrected for each cell's elastic energy with its periodic images, by point dipoles in an anisotropic continuum, from r²SCAN's stresses and stiffness in all three methods. Each guest is on the site that r²SCAN found lowest for it alone, of those listed as tried, and may shift in a pair. Only the lowest place of each sort is given, and another, such as a second kind of void, can lie within 0.03 eV. The host lacks only the atoms that the guests replace. No further vacancy, antisite or third guest takes part, and nothing precipitates, though any of those may lie far lower. Spins are collinear, with no spin–orbit coupling. A relaxation volume is that by which the free crystal would swell, and a moment is that in the atom's own sphere. A guest's neighbours are the host's atoms up to 0.35 Å beyond its nearest. A lone guest's offset of under 0.1 Å from its site may only be left from a shaken start.", "lab_check": "Pairs of two substitutional guests narrowly missed one of our marks against measurements. For five first-neighbour pairs of In in Cu and Ag, measured by perturbed angular correlation (tabulated by Baumvol et al., Phys. Rev. B 22, 5115), r²SCAN's mean error is 0.032 eV, or 29% of their mean binding, where the mark was 30%. But its mean error in their differences is 78% of the mean difference, where the mark was 70%. The sign is right in those five, and in five of six others of In in Ag (measured by Sternik and Królas). The sixth, In–Mn, attracts in the lab, while r²SCAN finds next to no binding. No other host, and no non-metal guest, was checked.", "known_errors": "The cell's size is probably the largest error. Going from 108 to 256 atoms moved r²SCAN's binding energy of the closest pair by 0.004 eV (2%) for Al–Al in Cu and 0.005 (10%) for Cu–Cu in Al, but by 0.08 (48%) for Ti–O in Al, whose greatest fell by 0.06 (60%). So one of under about 0.1 eV may be the cell's, even where the methods agree. Relaxing at the coarser settings can leave 0.02 eV, which is 20% of a weak binding of 0.1 eV. In five cases, denser meshes moved r²SCAN's by up to 0.024 eV (at most 14% of a case's largest), and the other two methods', with the shared correction, by up to 0.04 (at most 42%). In two, a higher cutoff with harder datasets moved them by up to 0.008 eV (5%). Those tests moved a lone guest's relaxation volume by up to 1.3 Å³ (20%). A harder search with the same potential, from another seed, found no lower pair in 6 of 6 cases. All these tests were in Al or Cu, but for one of the self-consistent mesh in Mo. Halving the smearing moves a binding energy by 0.005 eV on average (5% of a weak one), and by up to 0.025. No second code has repeated these values.", "host's_volume_per_atom_Å³": {"r²SCAN": 11.39, "PBEsol": 11.31, "RPBE": 12.41}, "lone_guests_in_r²SCAN": {"W": {"site": "in place of Cu", "neighbours_Å": "12 Cu at 2.57", "off_its_site_Å": 0.0, "Bader_charge": 0.55, "moment_μB": 0.0, "relaxation_volume_Å³": 5.9, "principal_elastic_dipoles_eV": [6.0, 6.0, 6.0]}, "S": {"site": "in place of Cu", "other_sites_tried_eV_above_it": {"between the sites": 2.01}, "neighbours_Å": "2 Cu at 2.53, 1 Cu at 2.54, 2 Cu at 2.55, 2 Cu at 2.56, 2 Cu at 2.58, 1 Cu at 2.59, 2 Cu at 2.60", "off_its_site_Å": 0.05, "Bader_charge": -0.75, "relaxation_volume_Å³": 4.1, "principal_elastic_dipoles_eV": [4.2, 4.2, 4.2]}}, "pairs": [{"distance_Å": 2.38, "binding_energy_eV": {"r²SCAN": 0.222, "PBEsol": 0.251, "RPBE": 0.263}, "of_which_the_corrections_eV": {"for_images": 0.012, "to_the_densest_mesh": 0.003}, "r²SCAN": {"their_sites'_distance_Å": 2.53, "shared_neighbours": 4, "change_in_relaxation_volume_Å³": -0.2, "host's_largest_move_Å": 0.14, "W": {"neighbours_Å": "1 Cu at 2.57, 1 Cu at 2.58, 4 Cu at 2.59, 4 Cu at 2.61, 1 Cu at 2.62", "off_its_site_Å": 0.08, "Bader_charge": 0.66}, "S": {"neighbours_Å": "1 Cu at 2.49, 1 Cu at 2.57, 2 Cu at 2.58, 2 Cu at 2.60, 2 Cu at 2.63, 2 Cu at 2.64, 1 Cu at 2.66", "off_its_site_Å": 0.09, "Bader_charge": -0.77}}}, {"distance_Å": 3.96, "binding_energy_eV": {"r²SCAN": -0.18, "PBEsol": -0.152, "RPBE": -0.087}, "of_which_the_corrections_eV": {"for_images": 0.012, "to_the_densest_mesh": -0.014}, "r²SCAN": {"their_sites'_distance_Å": 3.57, "shared_neighbours": 0, "change_in_relaxation_volume_Å³": 1.1, "host's_largest_move_Å": 0.07, "W": {"neighbours_Å": "4 Cu at 2.55, 8 Cu at 2.58", "off_its_site_Å": 0.05, "Bader_charge": 0.54}, "S": {"neighbours_Å": "4 Cu at 2.37, 4 Cu at 2.58", "off_its_site_Å": 0.33, "Bader_charge": -0.72}}}, {"distance_Å": 4.55, "binding_energy_eV": {"r²SCAN": 0.082, "PBEsol": 0.088, "RPBE": 0.101}, "of_which_the_corrections_eV": {"for_images": 0.011, "to_the_densest_mesh": 0.0}, "r²SCAN": {"their_sites'_distance_Å": 4.37, "shared_neighbours": 2, "change_in_relaxation_volume_Å³": 0.0, "host's_largest_move_Å": 0.06, "W": {"neighbours_Å": "5 Cu at 2.56, 5 Cu at 2.57, 2 Cu at 2.58", "off_its_site_Å": 0.02, "Bader_charge": 0.56}, "S": {"neighbours_Å": "2 Cu at 2.45, 1 Cu at 2.49, 2 Cu at 2.50, 2 Cu at 2.57, 2 Cu at 2.63, 1 Cu at 2.64, 2 Cu at 2.68", "off_its_site_Å": 0.16, "Bader_charge": -0.75}}}, {"distance_Å": 5.02, "binding_energy_eV": {"r²SCAN": 0.115, "PBEsol": 0.116, "RPBE": 0.141}, "of_which_the_corrections_eV": {"for_images": 0.012, "to_the_densest_mesh": 0.005}, "r²SCAN": {"their_sites'_distance_Å": 5.05, "shared_neighbours": 1, "change_in_relaxation_volume_Å³": -0.1, "host's_largest_move_Å": 0.05, "W": {"neighbours_Å": "1 Cu at 2.55, 2 Cu at 2.56, 9 Cu at 2.57", "off_its_site_Å": 0.0, "Bader_charge": 0.56}, "S": {"neighbours_Å": "1 Cu at 2.46, 1 Cu at 2.52, 2 Cu at 2.54, 2 Cu at 2.57, 3 Cu at 2.58, 1 Cu at 2.59, 2 Cu at 2.61", "off_its_site_Å": 0.05, "Bader_charge": -0.76}}}], "greatest_binding_energy_of_these_eV": {"r²SCAN": 0.222, "PBEsol": 0.251, "RPBE": 0.263}, "the_methods'_agreement": {"the_closest_form": "attracts in r²SCAN, PBEsol and RPBE", "each_method's_lowest_form": "attracts in r²SCAN, PBEsol and RPBE", "methods_that_prefer_another_form_than_r²SCAN's_by_over_0.02_eV": "none"}, "pairing_constant": {"about": "The number of pairs over the product of the lone guests' numbers, all three counted per host atom, in a dilute solution at equilibrium. It's summed over the listed forms that bind, each by its number of orientations, and has no vibrational or magnetic entropy, so it's good only to an order of magnitude at best. It's less sure where a lone guest rattles on its site, as F does in Cu, whose 24 orientations could as well count as one. The guests may not move fast enough to reach it.", "log10_at_100_°C": {"r²SCAN": 4.1, "PBEsol": 4.5, "RPBE": 4.6}, "log10_at_400_°C": {"r²SCAN": 2.9, "PBEsol": 3.0, "RPBE": 3.1}}, "atoms_near_r²SCAN's_lowest_pair_Å": "W 0.00 0.00 0.00; S 1.65 -1.71 0.00; Cu -0.08 -3.51 0.00; Cu 1.76 1.88 0.00; Cu 3.50 0.07 0.00; Cu -1.89 -1.76 0.00; Cu 1.74 -3.55 1.81; Cu 1.74 -3.55 -1.81; Cu -1.86 0.05 1.81; Cu -0.06 1.86 1.81; Cu -1.86 0.05 -1.81; Cu -0.06 1.86 -1.81; Cu -0.11 -1.78 1.91; Cu -0.11 -1.78 -1.91; Cu 1.77 0.11 1.91; Cu 1.77 0.11 -1.91; Cu -1.85 1.85 0.00; Cu 3.54 -1.74 1.81; Cu 3.54 -1.74 -1.81; Cu 3.56 -3.56 0.00", "doubts": ["Some of these results are doubtful; see the notes after them."], "notes_on_the_results": {"doubts": ["r²SCAN's binding energy is still +0.12 eV in the farthest form, so further shells, and the guests' periodic images, may matter too."]}, "run_times": ["a reference's energy against its size, by r²SCAN in VASP (1 atoms): 138 s on 32 vCPUs (AMD EPYC).", "a reference's energy against its size, by PBEsol in VASP (1 atoms): 50 s on 32 vCPUs (AMD EPYC).", "a reference's energy against its size, by RPBE in VASP (1 atoms): 55 s on 32 vCPUs (AMD EPYC).", "a relaxation by r²SCAN at the quick settings, in VASP, 11 runs (108 to 109 atoms): 539 to 5,120 s each on 32 vCPUs (AMD EPYC, Intel Xeon).", "the strained host, for its stiffness, by r²SCAN in VASP, 6 runs (1 atoms): 391 to 592 s each on 32 vCPUs (AMD EPYC).", "tests of the perfect cell for a distortion and a moment, by r²SCAN in VASP (108 atoms): 4,659 s on 32 vCPUs (AMD EPYC).", "a single point by r²SCAN at the final settings, and on a denser mesh with its density held, in VASP, 10 runs (108 to 109 atoms): 1,331 to 13,671 s each on 32 vCPUs (AMD EPYC, Intel Xeon).", "a search with the learned potential PET-MAD, 5 runs: 30 to 152 s each on 8 vCPUs (AMD EPYC, Intel Xeon).", "a single point by PBEsol at the final settings, in VASP, 7 runs (108 atoms): 366 to 2,266 s each on 32 vCPUs (AMD EPYC, Intel Xeon).", "a single point by RPBE at the final settings, in VASP, 7 runs (108 atoms): 449 to 3,473 s each on 32 vCPUs (AMD EPYC, Intel Xeon)."]}